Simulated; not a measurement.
{"material": "Cu(001) on MgGa₂O₄(001) (spinel structure)", "family": "metal films on oxides and halides", "design": {"metal": "Cu(001)", "substrate": "MgGa2O4(001)"}, "interface": "Cu(001) on MgGa₂O₄(001) (spinel structure)", "metal_structure": "fcc", "model": "A clean film on a clean face, at 0 K. It is strained to a common cell with at least six of its atoms to a layer, and never to a smaller one or a multiple of that, even where the two lattices match, so it usually meets the face at many different sites. The work of adhesion is the work to part them, or twice the metal's surface energy if that is less. The contact angle follows from it by the Young–Dupré equation.", "method": "r²SCAN+rVV10 with PAW at 450 eV, in the DFT code. The learned potential PET-MAD searched for the face's reconstruction and the film's placing, and DFT relaxed the lowest that it found, with the ceramic's lower half held and the film's outer layers rigid. There is no dipole correction. Each material's crystal and surface energy, and an insulator's band edges, were calculated once beforehand, and aren't among this design's timed runs.", "check_against_measurements": {"summary": "The work of adhesion was compared with published wetting, mostly read at second hand (Harding 1970, Ogino 1973, Li 1992, Gladkikh 2015, and others). Nearly all is of liquid drops, whose works were divided by 0.78, the median ratio of the liquids' measured tensions to the calculated surface energies. On 46 pairs, changes were 0.73 J/m² off, against 0.84 for predicting none, but changes of substrate alone were no better than predicting none, and Fe, Co and Ni on silica came out about 1 J/m² too low. So the least change is supported only for a change of metal. A single contact angle, fitted to all pairs, does better, at 0.60. Pairs that reacted in the laboratory were left out, though some are allowed here, such as Ti on MgO. The angle was not scored, and the height and the barrier are unchecked. Three pairs that were found later, on Y₂O₃ and BaTiO₃, were missed by 0.4 to 0.6 J/m², and leave those figures nearly as they are. Only 16 of the listed crystals were compared, so the rest are unchecked, as are films of Sb, Bi and compounds.", "properties": {"work of adhesion": {"bar": "missed, with an error in a change of 0.73 J/m² where at most 0.45 was allowed, and 73% of signs right where 80% were needed", "least_change_taken_as_resolved": "0.8 J/m²"}}, "failed": {"a work of adhesion's change between two substrates": "an error in a change of 0.68 J/m², against a bar of 0.45 and 0.60 for predicting no change"}}, "known_limit": "The work to part is the strained film's, while the metal's surface energy is the unstrained one. The contact angle, the cap on the work of adhesion and any interface energy therefore mix the two, and may be biased where the strain changes the film's area by over 5%, as it does in this cell. The size of that bias wasn't calculated.", "warnings": ["This face is polar, so half of its outermost plane was moved to the slab's other side. A real one may be compensated otherwise."], "work_of_adhesion_J_per_m2": 0.92, "work_to_part_J_per_m2": 0.92, "work_to_part_before_sides_relax_J_per_m2": 1.12, "work_to_part_by_PET_MAD_J_per_m2": 0.69, "given_back_as_sides_relax_J_per_m2": {"film": 0.07, "ceramic": 0.13}, "contact_angle_degrees": 123, "metal_surface_energy_J_per_m2": 2.02, "ceramic_surface_energy_mean_of_both_faces_J_per_m2": 1.37, "first_layer_above_highest_ceramic_atom_angstrom": 2.19, "first_layer_to_nearest_ceramic_atom": {"Cu–Mg": {"least_angstrom": 2.85, "mean_angstrom": 3.42, "film_atoms": 10, "film_atoms_near_the_least": 4, "near_means_within_angstrom": 0.35}, "Cu–O": {"least_angstrom": 2.16, "mean_angstrom": 2.62, "film_atoms": 10, "film_atoms_near_the_least": 4, "near_means_within_angstrom": 0.35}, "Cu–Ga": {"least_angstrom": 2.58, "mean_angstrom": 3.03, "film_atoms": 10, "film_atoms_near_the_least": 5, "near_means_within_angstrom": 0.35}}, "in_the_top_angstrom_of_a_cell_of_the_bare_face": "8 O, 3 Mg and 4 Ga", "area_angstrom2": 69.2, "film_principal_strains": [0.0449, 0.0449], "angle_as_laid_between_film_shortest_in_plane_bond_and_face_shortest_repeat_degrees": 18.4, "k_mesh": [3, 3, 1], "electron_barrier_with_HSE06_edges_eV": 1.47, "ceramic_HSE06_gap_on_its_mesh_eV": 5.2, "barrier_range_over_the_middle_atoms_eV": 0.34, "barrier_definition": "The bulk's HSE06 conduction edge, lined up on the electrostatic potential at the slab's middle atoms, less the slab's r²SCAN+rVV10 Fermi level. The range is the span of those atoms' line-ups. That span is between single sites of a thin, relaxed slab, and isn't the mean's error. In 173 test designs the innermost atoms alone moved the mean by at most about 0.25 eV.", "bulk_HSE06_and_r2SCAN_edges_seconds_on_16_CPUs": 27, "structure_relaxed_by_PET_MAD": {"cell_angstrom": [[5.883, 5.883, 0.0], [-5.883, 5.883, 0.0], [0.0, 0.0, 24.949]], "elements": ["Mg", "O", "O", "O", "O", "Ga", "Ga", "Ga", "Ga", "O", "O", "O", "O", "Mg", "Mg", "O", "O", "O", "O", "Ga", "Ga", "Ga", "Ga", "O", "O", "O", "O", "Mg", "Mg", "O", "O", "O", "O", "Ga", "Ga", "Ga", "Ga", "O", "O", "O", "O", "Mg", "Mg", "O", "O", "O", "O", "Ga", "Ga", "Ga", "Ga", "O", "O", "O", "O", "Mg", "Cu", "Cu", "Cu", "Cu", "Cu", "Cu", "Cu", "Cu", "Cu", "Cu", "Cu", "Cu", "Cu", "Cu", "Cu", "Cu", "Cu", "Cu", "Cu", "Cu", "Cu", "Cu", "Cu", "Cu", "Cu", "Cu", "Cu", "Cu", "Cu", "Cu", "Cu", "Cu", "Cu", "Cu", "Cu", "Cu", "Cu", "Cu", "Cu", "Cu"], "positions_angstrom": [[-1.439, 1.466, 5.757], [0.004, 5.614, 5.52], [-0.006, 11.727, 5.5], [0.004, 2.979, 5.5], [-0.006, 9.092, 5.522], [-1.426, 10.294, 5.784], [-1.409, 4.402, 5.764], [1.422, 4.412, 5.784], [1.407, 10.305, 5.764], [3.06, 5.731, 5.735], [-3.066, 5.73, 5.709], [2.822, 3.096, 5.731], [-2.819, 3.093, 5.712], [1.44, 1.476, 5.753], [-0.002, 7.354, 6.497], [1.621, 4.428, 7.716], [-4.273, 4.397, 7.688], [4.261, 4.395, 7.716], [-1.611, 4.428, 7.688], [-2.91, 8.828, 7.816], [2.905, 8.835, 7.774], [-2.906, 5.873, 7.773], [2.908, 5.879, 7.814], [-1.558, 7.348, 7.798], [4.197, 7.361, 7.781], [-4.199, 7.348, 7.779], [1.556, 7.36, 7.799], [-0.0, 10.296, 8.787], [-0.0, 4.412, 8.787], [-2.94, 8.618, 9.796], [2.939, 8.727, 9.761], [-2.94, 5.981, 9.76], [2.936, 6.091, 9.799], [-4.424, 7.33, 9.724], [1.452, 7.386, 9.78], [-1.454, 7.321, 9.777], [-1.462, 1.496, 9.725], [-0.024, 2.804, 9.919], [0.021, 8.705, 9.953], [0.024, 0.138, 9.918], [-0.023, 6.002, 9.955], [2.963, 5.877, 11.808], [-2.944, 4.413, 10.964], [-1.357, 7.432, 11.832], [-1.343, 1.357, 11.829], [1.346, 1.588, 11.829], [1.352, 7.278, 11.839], [0.058, 11.778, 11.869], [-0.034, 5.874, 11.903], [-0.052, 2.942, 11.868], [0.024, 8.843, 11.899], [1.421, 4.449, 12.114], [1.28, 10.333, 12.094], [-1.43, 10.254, 12.116], [-1.286, 4.38, 12.1], [2.921, 2.95, 11.799], [1.641, 16.699, 14.19], [0.564, 14.349, 14.419], [-0.634, 12.126, 14.407], [4.19, 15.654, 14.197], [-0.63, 18.003, 14.419], [-1.719, 15.647, 14.156], [-2.982, 13.249, 14.333], [2.909, 13.225, 14.333], [-4.223, 16.702, 14.159], [0.565, 20.231, 14.423], [3.456, 17.325, 15.929], [2.365, 15.034, 15.93], [1.183, 12.584, 15.965], [-0.021, 10.301, 15.967], [1.184, 18.469, 15.97], [-0.04, 16.174, 15.966], [-1.252, 13.887, 15.965], [-1.251, 19.766, 15.97], [-2.427, 17.31, 15.928], [-3.518, 15.048, 15.929], [1.732, 16.768, 17.668], [0.555, 14.414, 17.668], [-0.622, 12.061, 17.668], [4.085, 15.591, 17.668], [-0.622, 17.944, 17.668], [-1.798, 15.591, 17.668], [-2.975, 13.238, 17.668], [2.908, 13.238, 17.668], [-4.151, 16.768, 17.668], [0.555, 20.298, 17.668], [3.497, 17.356, 19.449], [2.32, 15.003, 19.449], [1.144, 12.649, 19.449], [-0.033, 10.296, 19.449], [1.144, 18.532, 19.449], [-0.033, 16.179, 19.449], [-1.21, 13.826, 19.449], [-1.21, 19.709, 19.449], [-2.386, 17.356, 19.449], [-3.563, 15.003, 19.449]]}, "structure_relaxed_by_DFT": {"cell_angstrom": [[5.883, 5.883, 0.0], [-5.883, 5.883, 0.0], [0.0, 0.0, 24.949]], "elements": ["Mg", "O", "O", "O", "O", "Ga", "Ga", "Ga", "Ga", "O", "O", "O", "O", "Mg", "Mg", "O", "O", "O", "O", "Ga", "Ga", "Ga", "Ga", "O", "O", "O", "O", "Mg", "Mg", "O", "O", "O", "O", "Ga", "Ga", "Ga", "Ga", "O", "O", "O", "O", "Mg", "Mg", "O", "O", "O", "O", "Ga", "Ga", "Ga", "Ga", "O", "O", "O", "O", "Mg", "Cu", "Cu", "Cu", "Cu", "Cu", "Cu", "Cu", "Cu", "Cu", "Cu", "Cu", "Cu", "Cu", "Cu", "Cu", "Cu", "Cu", "Cu", "Cu", "Cu", "Cu", "Cu", "Cu", "Cu", "Cu", "Cu", "Cu", "Cu", "Cu", "Cu", "Cu", "Cu", "Cu", "Cu", "Cu", "Cu", "Cu", "Cu", "Cu", "Cu"], "positions_angstrom": [[-1.439, 1.466, 5.757], [0.004, 5.614, 5.52], [-0.006, 11.727, 5.5], [0.004, 2.979, 5.5], [-0.006, 9.092, 5.522], [-1.426, 10.294, 5.784], [-1.409, 4.402, 5.764], [1.422, 4.412, 5.784], [1.407, 10.305, 5.764], [3.06, 5.731, 5.735], [-3.066, 5.73, 5.709], [2.822, 3.096, 5.731], [-2.819, 3.093, 5.712], [1.44, 1.476, 5.753], [-0.002, 7.354, 6.497], [1.621, 4.428, 7.716], [-4.273, 4.397, 7.688], [4.261, 4.395, 7.716], [-1.611, 4.428, 7.688], [-2.91, 8.828, 7.816], [2.905, 8.835, 7.774], [-2.906, 5.873, 7.773], [2.908, 5.879, 7.814], [-1.558, 7.348, 7.798], [4.197, 7.361, 7.781], [-4.199, 7.348, 7.779], [1.556, 7.36, 7.799], [0.0, 10.296, 8.787], [0.0, 4.412, 8.787], [-2.941, 8.621, 9.772], [2.936, 8.732, 9.742], [-2.94, 5.976, 9.742], [2.936, 6.086, 9.772], [-4.428, 7.327, 9.735], [1.449, 7.386, 9.788], [-1.453, 7.321, 9.788], [-1.46, 1.497, 9.736], [-0.024, 2.805, 9.892], [0.018, 8.705, 9.927], [0.02, 0.136, 9.892], [-0.022, 6.002, 9.927], [2.96, 5.867, 11.775], [-2.946, 4.412, 10.959], [-1.363, 7.435, 11.8], [-1.354, 1.359, 11.788], [1.349, 1.58, 11.788], [1.358, 7.27, 11.802], [0.043, 11.767, 11.858], [-0.03, 5.864, 11.89], [-0.05, 2.941, 11.858], [0.022, 8.841, 11.891], [1.43, 4.448, 12.066], [1.271, 10.33, 12.04], [-1.441, 10.257, 12.069], [-1.281, 4.376, 12.041], [2.916, 2.954, 11.775], [1.639, 16.717, 14.154], [0.572, 14.349, 14.374], [-0.628, 12.128, 14.366], [4.192, 15.641, 14.157], [-0.621, 18.006, 14.379], [-1.705, 15.633, 14.115], [-2.984, 13.252, 14.283], [2.92, 13.224, 14.286], [-4.228, 16.725, 14.118], [0.564, 20.238, 14.388], [3.461, 17.327, 15.861], [2.367, 15.034, 15.863], [1.193, 12.589, 15.907], [-0.019, 10.305, 15.909], [1.191, 18.479, 15.916], [-0.038, 16.173, 15.908], [-1.253, 13.883, 15.906], [-1.252, 19.76, 15.917], [-2.42, 17.307, 15.863], [-3.518, 15.052, 15.864], [1.736, 16.767, 17.577], [0.559, 14.414, 17.577], [-0.618, 12.061, 17.577], [4.089, 15.591, 17.577], [-0.618, 17.944, 17.577], [-1.794, 15.591, 17.577], [-2.971, 13.237, 17.577], [2.912, 13.237, 17.577], [-4.147, 16.767, 17.577], [0.559, 20.297, 17.577], [3.501, 17.356, 19.357], [2.324, 15.002, 19.357], [1.148, 12.649, 19.357], [-0.029, 10.296, 19.357], [1.148, 18.532, 19.357], [-0.029, 16.179, 19.357], [-1.206, 13.826, 19.357], [-1.206, 19.709, 19.357], [-2.382, 17.356, 19.357], [-3.559, 15.002, 19.357]]}, "run_times": ["search of a film's placings with PET-MAD (96 atoms): 120 s on 16 vCPUs (AMD EPYC).", "r²SCAN+rVV10 relaxation of a slab, 5 runs (40 to 96 atoms): 33 to 169 s each on 16 vCPUs (AMD EPYC).", "r²SCAN+rVV10 levels of a slab (96 atoms): 61 s on 16 vCPUs (AMD EPYC)."]}